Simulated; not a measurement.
{"formula": "KNiRuCl6", "space_group": "P312", "property": "Mössbauer parameters", "of": {"nucleus": "99Ru"}, "method": {"name": "r²SCAN+rVV10", "program": "dft", "known_error": "In our tests its isomer shifts missed 11 measured ones by 0.06 mm/s on average, of a range of 1.9."}, "notes": ["The hyperfine field rests on the calculated magnetic order, leaves out its orbital and dipolar parts, which can be as large, and isn't given as a value. In our tests on two oxides, with parallel spins, it was 0.9 and 2.9 times the measured one.", "The isomer shift is against Ru metal, from the density at the nucleus by a straight line that is fitted to the measured shifts of 11 sites. Four of those are complex ions, which we calculated in salts of our own choice. We haven't compared this nucleus's calculated couplings with measured ones.", "The gradients are those of the magnetic state, whose order, uneven filling of the orbitals or slight distortion can give a site a gradient or an asymmetry that the structure's symmetry forbids.", "The gradient at Ru depends on how its open d shell is filled, which spin–orbit coupling, left out here, can change. In our tests on four salts of Fe with nearly degenerate d orbitals, the splittings were mostly 1.6 to 3 times too large.", "The remaining notes are on the crystal's structure and ground state.", "r²SCAN+U+rVV10 can choose the wrong magnetic order, or give one to a crystal that really has none."], "caution": "The crystal's structure or ground state is in some doubt; see the notes after the results.", "structure": {"cell": {"a": 6.164, "c": 6.889}, "sites": [["K", "1a", 0, 0, 0], ["Ni", "1d", "1/3", "2/3", 0.5], ["Ru", "1f", "2/3", "1/3", 0.5], ["Cl", "6l", 0.3673, 0.0048, 0.3038]], "relaxed_in": "r²SCAN+U+rVV10 (U = 2.4 eV on Ni)", "starting_structure": "a calculated one from the Alexandria database"}, "values": {"sites": {"Ru": {"isomer_shift_mm_per_s": -0.64, "quadrupole_coupling_mm_per_s": -1.54, "Vzz_1e21_V_per_m2": -19.9, "asymmetry": 0.24, "Vzz_axis": "at 83° to its shortest bond (to Cl)", "contact_hyperfine_field_T": null}}}, "ground_state": {"method": "r²SCAN+U+rVV10", "program": "dft", "energy_above_hull_meV_per_atom": 35, "magnetic_order": "antiferromagnetic"}, "notes_on_the_results": {"notes": ["The parameters are for atoms at rest. Velocities are for the γ ray of 89.4 keV. They are calculated without the U, on the structure and in the magnetic order that r²SCAN+U+rVV10 gave. The coupling is eQVzz, for the excited level's tabulated quadrupole moment Q of +231 mb (Stone, IAEA, INDC(NDS)-0833, 2021).", "At Ru the calculation gives a contact hyperfine field of size 19.5 T.", "By Löwdin's projections, Ru's d orbitals hold 6.78 electrons, and dxy + dx²−y² − (dxz + dyz)/2 − dz² is −0.64, with z along the axis of Vzz. These counts move charge from anions to cations, so they compare only between sites with like neighbours, and to about 0.03 electron. A positive imbalance makes Vzz more positive, but uneven p orbitals, which aren't counted, often outweigh it.", "The remaining notes are on the crystal's structure and ground state.", "In its magnetic order, a distortion strains the crystal by up to 0.6% and shifts atoms by up to 0.03 Å, which is averaged out in the structure that is given.", "The crystal has moments on Ru, which has no U, and in our tests on such compounds the gap in r²SCAN+U+rVV10 was typically a third of HSE06's.", "The ground state leaves out spin–orbit coupling, which is strong on Ru, and can change or remove the moments, and with them the order and any gap."]}, "run_times": {"this_property": ["r²SCAN+rVV10 single point, 2 runs (18 atoms, spin-polarised): 15 s (24 k-points) and 46 s (96 k-points) on 16 vCPUs (Intel Xeon).", "r²SCAN+rVV10 single point with electric field gradients (18 atoms, 96 k-points, spin-polarised): 78 s on 16 vCPUs (Intel Xeon).", "r²SCAN+rVV10 single point (18 atoms, 96 k-points, spin-polarised): 2.0 min on 16 vCPUs (Intel Xeon).", "Together these used 70 vCPU-minutes."]}}